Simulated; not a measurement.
{"material": "amorphous P₂Zr₂O₉ on Si", "family": "amorphous insulators on silicon, germanium and other cubic channels", "design": {"channel": "Si", "host": "P", "guest": "Zr", "share": 0.5, "nitrogen": 0}, "what": "one cell of amorphous P₂Zr₂O₉", "formula": "Zr16O72P16", "method": "Quenched from the melt with the learned potential PET-MAD, which also gave the vibrations, and relaxed with its cell in r²SCAN (our DFT code). The gap with vibrations is from one snapshot, so its difference from the gap at rest is noisy. A gap is at Γ. It passes over one filled level for every 20 anions, and up to as many empty ones that are spread over fewer than ten atoms. The optical permittivity is from r²SCAN in VASP.", "check_against_measurements": {"summary": "This method failed its check, against internal photoemission from one group on 12 channels and photoemission from seven groups on silicon. Between channels, a change in the insulator's conduction edge over the channel's valence edge was 0.68 eV off (root mean square), where 0.5 was allowed and predicting no change gives 0.70. A change of insulator was 0.69 eV off for electrons, against 0.64, and 0.87 for holes, against 0.92. Without silica, both were about twice as far off as predicting no change. Against internal photoemission, the conduction edges of insulators other than silica lay 0.5 eV too low on silicon, on average, and 0.5 eV too high on germanium. Barriers for holes were 0.7 eV too high on average, and Al₂O₃'s and HfO₂'s on silicon 0.9 to 2.3 eV too high. Nine of the alloy channels weren't compared, SiGe among them. The channel's gap, which the barrier for electrons subtracts, is unchecked, as are the density, the permittivity and the bonds.", "properties": {}}, "caveats": ["By our own rule, a cell is partly crystallised if its cations' strongest Bragg peak is over half a perfect crystal's. Glassy ones have 0.15 to 0.4 of it, and some lie between.", "The hybrid's gaps of these glasses can miss those of real films by about 2 eV either way. Silica's is 9.9 eV against a measured 8.9 (Afanas'ev and Stesmans, 2000)."], "quench_ps": 13.8, "partly_crystallised": false, "density_g_cm3": 3.523, "optical_permittivity_zz": 3.085, "gap_ev": {"r2scan": 4.981, "hse06": 6.133, "dielectric_dependent_pbe0": 7.655, "dielectric_dependent_pbe0_with_vibrations": 7.404}, "cations": {"P": {"anions_around": 4.0, "median_bond_angstrom": 1.528}, "Zr": {"anions_around": 5.875, "median_bond_angstrom": 2.095}}, "largest_force_left_ev_angstrom": 0.043, "structure_from_learned_potential": {"lattice_angstrom": [[11.376, 0.0, 0.0], [0.0, 11.376, 0.0], [0.0, 0.0, 11.376]], "sites_fractional": [["O", 0.0191, 0.9244, 0.3638], ["P", 0.5117, 0.4484, 0.1743], ["Zr", 0.1854, 0.1047, 0.0705], ["P", 0.7868, 0.6408, 0.988], ["O", 0.2581, 0.8279, 0.1642], ["O", 0.6609, 0.6749, 0.4063], ["O", 0.4181, 0.2147, 0.9429], ["P", 0.2168, 0.0963, 0.7507], ["P", 0.9541, 0.6287, 0.7767], ["O", 0.5001, 0.484, 0.8648], ["O", 0.845, 0.2817, 0.0972], ["O", 0.0661, 0.1887, 0.4534], ["P", 0.6604, 0.2136, 0.7868], ["Zr", 0.2457, 0.651, 0.8694], ["O", 0.8761, 0.7097, 0.367], ["O", 0.2992, 0.9986, 0.6918], ["O", 0.6018, 0.9172, 0.4034], ["O", 0.5387, 0.0989, 0.5721], ["Zr", 0.6844, 0.0084, 0.591], ["O", 0.8135, 0.5608, 0.5092], ["Zr", 0.1507, 0.0405, 0.4031], ["P", 0.6923, 0.987, 0.3285], ["O", 0.6004, 0.8586, 0.6324], ["O", 0.3809, 0.7541, 0.8876], ["O", 0.6308, 0.8602, 0.9118], ["O", 0.6821, 0.4949, 0.7446], ["O", 0.2026, 0.2688, 0.0746], ["O", 0.3566, 0.0431, 0.0629], ["O", 0.6722, 0.0812, 0.7614], ["P", 0.9271, 0.0087, 0.0056], ["O", 0.9202, 0.3225, 0.5438], ["O", 0.9111, 0.5179, 0.7191], ["Zr", 0.6671, 0.9112, 0.0705], ["O", 0.9623, 0.918, 0.0981], ["O", 0.0676, 0.7175, 0.1802], ["O", 0.5613, 0.6727, 0.763], ["O", 0.5375, 0.263, 0.7503], ["P", 0.4452, 0.0835, 0.9717], ["O", 0.3883, 0.4062, 0.642], ["O", 0.2723, 0.534, 0.497], ["O", 0.3008, 0.595, 0.704], ["O", 0.7607, 0.0544, 0.422], ["Zr", 0.7896, 0.4215, 0.6183], ["O", 0.7531, 0.2709, 0.7068], ["O", 0.3032, 0.3253, 0.4299], ["O", 0.1044, 0.407, 0.4746], ["P", 0.0081, 0.3083, 0.4466], ["O", 0.6693, 0.3741, 0.4839], ["O", 0.9324, 0.9514, 0.8822], ["P", 0.1729, 0.7436, 0.1023], ["O", 0.1752, 0.8973, 0.535], ["O", 0.1835, 0.8164, 0.7358], ["Zr", 0.9893, 0.9173, 0.7185], ["O", 0.6832, 0.2444, 0.9151], ["O", 0.3903, 0.398, 0.1592], ["O", 0.5508, 0.4399, 0.3089], ["O", 0.0497, 0.4587, 0.1186], ["O", 0.3092, 0.086, 0.4654], ["O", 0.8594, 0.6715, 0.8752], ["P", 0.6158, 0.3291, 0.3703], ["O", 0.2823, 0.211, 0.7139], ["O", 0.1717, 0.0675, 0.2379], ["O", 0.5091, 0.5811, 0.1521], ["O", 0.2742, 0.4619, 0.9182], ["O", 0.0701, 0.6047, 0.8357], ["Zr", 0.5272, 0.7606, 0.4889], ["Zr", 0.9419, 0.8293, 0.2559], ["Zr", 0.6906, 0.2158, 0.0984], ["Zr", 0.4137, 0.7325, 0.1906], ["O", 0.7987, 0.0462, 0.0329], ["O", 0.2135, 0.4789, 0.2931], ["P", 0.6001, 0.5622, 0.8225], ["O", 0.6622, 0.6019, 0.9419], ["O", 0.8384, 0.5379, 0.0492], ["P", 0.3633, 0.534, 0.6039], ["O", 0.3753, 0.8171, 0.614], ["P", 0.2285, 0.4307, 0.4141], ["O", 0.7748, 0.749, 0.0641], ["O", 0.5286, 0.8435, 0.1449], ["O", 0.5694, 0.076, 0.0262], ["P", 0.2564, 0.8739, 0.6384], ["O", 0.0116, 0.1106, 0.0122], ["O", 0.8607, 0.967, 0.6312], ["Zr", 0.3908, 0.3461, 0.827], ["O", 0.1439, 0.7759, 0.9765], ["O", 0.9623, 0.3348, 0.3257], ["O", 0.4704, 0.5961, 0.5558], ["O", 0.6446, 0.0612, 0.2259], ["O", 0.4154, 0.748, 0.3586], ["O", 0.2565, 0.6309, 0.0859], ["Zr", 0.5043, 0.8451, 0.7993], ["O", 0.5172, 0.2438, 0.3946], ["O", 0.4452, 0.0071, 0.8624], ["O", 0.0962, 0.0727, 0.696], ["Zr", 0.8953, 0.422, 0.1803], ["Zr", 0.2184, 0.4366, 0.1005], ["P", 0.7828, 0.616, 0.3917], ["O", 0.5986, 0.3788, 0.1002], ["O", 0.7871, 0.5278, 0.2909], ["O", 0.9556, 0.7381, 0.6999], ["O", 0.7676, 0.8974, 0.2546], ["O", 0.7035, 0.2838, 0.2809], ["O", 0.211, 0.0836, 0.8812], ["Zr", 0.4087, 0.2006, 0.535]]}, "structure_after_r2scan": {"lattice_angstrom": [[11.63, 0.094, 0.162], [0.094, 11.346, -0.218], [0.162, -0.218, 11.107]], "sites_fractional": [["O", 0.0033, 0.9308, 0.3832], ["P", 0.5109, 0.4497, 0.1725], ["Zr", 0.185, 0.1038, 0.0729], ["P", 0.7848, 0.6432, 0.9875], ["O", 0.2627, 0.8285, 0.1786], ["O", 0.6645, 0.6736, 0.4091], ["O", 0.4151, 0.221, 0.9438], ["P", 0.2173, 0.0918, 0.7477], ["P", 0.9607, 0.6283, 0.7774], ["O", 0.4997, 0.4912, 0.8694], ["O", 0.8494, 0.2875, 0.0933], ["O", 0.07, 0.188, 0.4455], ["P", 0.6688, 0.221, 0.7852], ["Zr", 0.2467, 0.6559, 0.8741], ["O", 0.8729, 0.7142, 0.3661], ["O", 0.2943, 0.9819, 0.6947], ["O", 0.5993, 0.9165, 0.4069], ["O", 0.5264, 0.102, 0.5775], ["Zr", 0.6689, 0.007, 0.5932], ["O", 0.8171, 0.5699, 0.5158], ["Zr", 0.1466, 0.0308, 0.4054], ["P", 0.6848, 0.9896, 0.332], ["O", 0.5786, 0.8611, 0.6349], ["O", 0.3863, 0.7494, 0.9073], ["O", 0.637, 0.8647, 0.9065], ["O", 0.6858, 0.4915, 0.7498], ["O", 0.1957, 0.2677, 0.1003], ["O", 0.3594, 0.0561, 0.0716], ["O", 0.6692, 0.0865, 0.7622], ["P", 0.929, 0.0063, 0.0029], ["O", 0.9158, 0.3226, 0.527], ["O", 0.9188, 0.5159, 0.7176], ["Zr", 0.67, 0.9173, 0.0723], ["O", 0.9532, 0.912, 0.0939], ["O", 0.0725, 0.7274, 0.1946], ["O", 0.5622, 0.6699, 0.7585], ["O", 0.5494, 0.2749, 0.7589], ["P", 0.447, 0.0926, 0.9763], ["O", 0.3931, 0.3934, 0.6321], ["O", 0.2731, 0.5249, 0.5011], ["O", 0.3154, 0.5846, 0.7111], ["O", 0.7454, 0.0629, 0.4279], ["Zr", 0.7933, 0.4245, 0.6156], ["O", 0.7578, 0.2677, 0.6949], ["O", 0.2939, 0.3153, 0.4169], ["O", 0.1031, 0.4052, 0.4788], ["P", 0.0128, 0.308, 0.436], ["O", 0.6684, 0.3878, 0.4848], ["O", 0.9391, 0.9528, 0.8731], ["P", 0.1767, 0.7493, 0.1141], ["O", 0.1521, 0.8855, 0.5553], ["O", 0.1978, 0.7949, 0.747], ["Zr", 0.9839, 0.917, 0.6963], ["O", 0.7004, 0.2525, 0.9134], ["O", 0.3898, 0.4072, 0.1608], ["O", 0.5498, 0.4453, 0.3093], ["O", 0.0542, 0.474, 0.1042], ["O", 0.3036, 0.0707, 0.4615], ["O", 0.8603, 0.6739, 0.8746], ["P", 0.6134, 0.3371, 0.3728], ["O", 0.2872, 0.2, 0.7061], ["O", 0.1599, 0.0444, 0.2351], ["O", 0.515, 0.5805, 0.1451], ["O", 0.2768, 0.4575, 0.9191], ["O", 0.072, 0.6072, 0.8404], ["Zr", 0.5206, 0.7531, 0.4852], ["Zr", 0.9379, 0.8374, 0.2612], ["Zr", 0.6989, 0.2197, 0.0963], ["Zr", 0.4193, 0.7348, 0.1715], ["O", 0.802, 0.0494, 0.0311], ["O", 0.2051, 0.4802, 0.2951], ["P", 0.5996, 0.5638, 0.8246], ["O", 0.6613, 0.6115, 0.9425], ["O", 0.8326, 0.5381, 0.0452], ["P", 0.3693, 0.5233, 0.6002], ["O", 0.3591, 0.8018, 0.5872], ["P", 0.2243, 0.4258, 0.4129], ["O", 0.7711, 0.7525, 0.0688], ["O", 0.5299, 0.8506, 0.1356], ["O", 0.5699, 0.0881, 0.0249], ["P", 0.2501, 0.8577, 0.6407], ["O", 0.0134, 0.1048, 0.0199], ["O", 0.8469, 0.9572, 0.6276], ["Zr", 0.3972, 0.349, 0.8254], ["O", 0.1505, 0.7863, 0.9881], ["O", 0.9814, 0.3345, 0.3095], ["O", 0.4718, 0.5834, 0.5461], ["O", 0.6378, 0.0594, 0.228], ["O", 0.4265, 0.7415, 0.3443], ["O", 0.2544, 0.6328, 0.0869], ["Zr", 0.5051, 0.8425, 0.8109], ["O", 0.5174, 0.2536, 0.4015], ["O", 0.4452, 0.0091, 0.8655], ["O", 0.0987, 0.0745, 0.6947], ["Zr", 0.9067, 0.4281, 0.1714], ["Zr", 0.2189, 0.4368, 0.1009], ["P", 0.7861, 0.6186, 0.3953], ["O", 0.5944, 0.3723, 0.0962], ["O", 0.7967, 0.5236, 0.2943], ["O", 0.965, 0.7355, 0.6982], ["O", 0.7659, 0.9019, 0.256], ["O", 0.6998, 0.2839, 0.2807], ["O", 0.2129, 0.0888, 0.8823], ["Zr", 0.3981, 0.1946, 0.5265]]}, "run_times": ["r²SCAN and HSE06 on the channel's crystal in our DFT code (8 atoms): 26 s on 16 vCPUs (Intel Xeon).", "melt, quench and vibrations of the glass with PET-MAD, 6 runs (104 atoms): 822 to 900 s each on 4 vCPUs (Intel Xeon).", "r²SCAN relaxation of the glass in our DFT code, 6 runs (104 atoms): 122 to 902 s each on 16 vCPUs (AMD EPYC, Intel Xeon).", "levels of the glass in our DFT code, once with HSE06 and twice with dielectric-dependent PBE0, 6 runs (104 atoms): 188 to 591 s each on 16 vCPUs (AMD EPYC, Intel Xeon).", "melt and quench of the insulator on the channel with PET-MAD, 10 runs (221 atoms): 608 to 1,240 s each on 16 vCPUs (AMD EPYC, Intel Xeon).", "r²SCAN relaxation of the stack in our DFT code, 10 runs (221 atoms): 130 to 341 s each on 16 vCPUs (AMD EPYC, Intel Xeon)."]}